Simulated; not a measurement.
{"formula": "Cu3VS4", "space_group": "P-43m", "property": "pair of antisites", "of": {"defect": "Cu and V on each other's sites", "charge": 0}, "method": {"name": "r²SCAN supercell, relaxed in a fixed cell", "program": "dft", "known_error": "It wasn't checked against measurement; in our tests larger cells changed it by up to 0.52 eV, and may change it by more where the two atoms aren't neighbours or leave their sites."}, "notes": ["Two nearby atoms of unlike elements, from among Cu and V, were exchanged in a supercell of 64 atoms that repeats every 10.8 Å, and all atoms were relaxed in the fixed cell.", "Only the neutral defect was calculated, though in a crystal with a gap a charged one may cost less.", "The remaining notes are on the crystal's structure and ground state.", "r²SCAN puts Cu's and Ag's filled d levels too high, so such a compound's gap is typically 0.6 to 1.1 eV too narrow, and can close."], "values": {"energy_to_exchange_two_nearby_atoms_eV": 2.85}, "structure": {"cell": {"a": 5.375}, "sites": [["Cu", "3c", 0, 0.5, 0.5], ["V", "1b", 0.5, 0.5, 0.5], ["S", "4e", 0.2632, 0.2632, 0.2632]], "relaxed_in": "r²SCAN", "starting_structure": "a measured one from the Crystallography Open Database"}, "ground_state": {"method": "r²SCAN", "program": "dft", "energy_above_hull_meV_per_atom": 0, "magnetic_order": "none"}, "notes_on_the_results": {"notes": ["The pair is Cu–V (2.69 Å), whose exchange takes 2.85 eV.", "The mean distance to the atoms that were nearest to each site goes from 2.29 to 2.23 Å with V on Cu's site (4 S) and from 2.20 to 2.31 Å with Cu on V's site (4 S).", "The exchanged atoms' moments: V +0.6 μB, against +0.0 on its own site. Each is counted in a sphere whose size follows the atom's shortest bond, so part of a change can come from that. It has a moment of 2.00 μB. The crystal's gap in r²SCAN is 1.19 eV, and the swap leaves 3.0 empty states in it, about 0.5 eV above the valence band. Further empty levels lie down to about 0.2 eV under the conduction band, and its filled levels lie up to about 0.1 eV above the valence band.", "A learned potential (PET-OMat) gave DFT its first guess, and found no other low minimum by pushing the atoms around this pair, leaving aside any in which it goes back."]}, "run_times": {"this_property": ["The learned potential PET-OMat, relaxations of a supercell with an antisite pair (64 atoms, 1 defect position): 51 s on 16 vCPUs (AMD EPYC).", "r²SCAN relaxation in a fixed cell, 2 runs (64 atoms, 4 k-points): 33 s (6 steps) and 42 s (4 steps) on 4 vCPUs.", "r²SCAN relaxation in a fixed cell (64 atoms, 4 k-points, spin-polarised, 7 steps): 41 s on 16 vCPUs (Intel Xeon).", "r²SCAN single point, 4 runs: from 4 s (8 atoms, 32 k-points) to 57 s (64 atoms, 4 k-points, spin-polarised) on 4 vCPUs (AMD EPYC 9R45), summing to 2.0 min.", "r²SCAN single point (64 atoms, 3×3×3 k-mesh, spin-polarised): 54 s on 16 vCPUs (AMD EPYC).", "Together these used 52 vCPU-minutes.", "Its runs, timed or not, include those on the perfect crystal."]}}